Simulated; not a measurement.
{"property": "core-level binding energies and their shifts (XPS)", "surface": "bare RuAl(110)", "species": "HCOOH (formic acid), after a reaction on the surface. It is split into CHO2 (bonded to the surface's Al and Ru) and H (bonded to the surface's Ru). Within the adsorbate 1 C–H bond opened.", "structure_from": "r²SCAN+rVV10 in our DFT code relaxed it, after a search with a learned potential. That search was for the whole adsorbate and met this product on the way, so other products may lie lower, and the barrier to it wasn't calculated. In that functional it lies at -2.01 eV from the clean slab and the free adsorbate.", "series": ["Core levels of the products of the adsorption of the carboxylic acids, RCOOH, on bare RuAl(110), changing the group R", "Core levels of the products of the adsorption of HCOOH on bare silicides and aluminides, changing the compound"], "slab": "The slab was cut from the bulk crystal, with 4 atomic layers. The lowest 2 are held at the bulk's places. Here its cell has 32 Ru, 32 Al, 2 O, C and 2 H in all, on 1.00 nm², which makes 1.00 of the added species per nm².", "definition": "A binding energy is the energy that takes one electron out of that atom's core shell, with the other electrons relaxed and the nuclei held, as in the main line of an X-ray photoelectron spectrum (XPS). It counts from the Fermi level. For a shift from a gas, the clean face's work function is added. A shift is this line less the other, so that a positive one is a higher binding energy. Its initial-state part is the change in the depth of the shell's Kohn–Sham level without a hole, and its final-state part is the rest, which is negative where the hole is better screened. Satellites, multiplets and vibrations are left out.", "method": "Plane-wave PAW DFT in VASP 6.6.1, in r²SCAN, RPBE and PBEsol, all on that one structure, with a cutoff of 450 eV, real-space projectors, Gaussian smearing of 0.15 eV, a Γ-centred 3×3 mesh, and the Coulomb kernel cut off across the vacuum. The PAW files are Ru, Al_GW, O, C and H. Each energy is the difference of two self-consistent total energies, with and without the hole (ΔSCF). The hole is spherical and has no spin, and the rest of the core is frozen. The runs have no spin. The electron goes to the Fermi level. Our own classical correction, for a charge and its mirror image with the calculated dipole, takes out the repulsion of the hole's periodic images. Charges are Bader's, from critic2, and count the hole's own. They're only a rough guide to a shift, since a hole makes its atom's basin swell, and the border between two atoms of one element moves easily. So a species' gain of Bader electrons overstates what the hole draws from the slab, most of all where its atom is bonded to the surface. A bond here is a distance within about 0.4 Å of the sum of two covalent radii.", "scale": "The calculation gives only differences, so each functional is made to match one measured line of each element, which no shift depends on: O 1s at 539.9 eV in H2O gas (as given by Ozaki et al., 2016); C 1s at 290.84 eV in CH4 gas (as given by Wang and Chong, 2025); Ru 3d5/2 at 280 eV from the Fermi level in ruthenium (as given by the X-Ray Data Booklet); Al 2p3/2 at 72.7 eV from the Fermi level in aluminium (as given by Preobrajenski et al., 2021).", "known_errors": "Our lab check was on faces of metals, clean and with atoms or small molecules. r²SCAN missed 19 measured shifts of the substrate's own top atoms by 0.07 eV on average, or 20% of their mean size (RPBE by 0.06 eV and PBEsol by 0.06 eV), and by 0.1 at most, and had the right sign in 15 of the 15 of 0.2 eV or more. It missed 34 binding energies by 0.20 eV on average, or 0.05% (RPBE by 0.26 eV and PBEsol by 0.27 eV), and by 0.7 at most. In a change of those from one species or surface to another it missed by 0.29 eV, or 23% of the changes' mean size. That met our own marks. It had no case like this one, with such a species on this sort of substrate, so these values' errors may be larger. The scale of Ru and Al is set in a metallic crystal, and carries over to other materials less well. On such scales r²SCAN's binding energies of gases were off from measurements by -0.1 to +0.1 eV for Sn, -1.2 to -0.3 eV for Ti, -1.1 to -0.3 eV for Cr, +0.3 to +0.4 eV for Fe and +0.2 to +0.9 eV for Co (at most 0.3%), and no other element was tested. A distance between such a line and another element's has that error too, and shifts between like compounds should be surer. On the molecules by which we chose the PAW files, r²SCAN's shifts differed on average from those of all-electron PySCF, whose whole core relaxes, by 0.03 eV for O (2%; 8 molecules; 0.05 eV in the final-state part alone), 0.05 eV for C (1%; 10 molecules; 0.03 eV in the final-state part alone), 0.34 eV for Ru (5%; 3 molecules; 0.07 eV in the final-state part alone) and 0.15 eV for Al (6%; 6 molecules; 0.09 eV in the final-state part alone). In tests on Al, Cu or Ru, a line moved by 0.02 eV on average and 0.07 at most with the holes twice as far apart, at the same coverage (6 holes, in PBEsol); by 0.01 eV on average and 0.02 at most with a finer k-mesh (6 holes, in PBEsol); by 0.04 eV on average and 0.14 at most with a cutoff of 600 eV and exact projectors (6 holes, in r²SCAN). At the top of a tall species the holes' distance moved one by 0.11 eV. No thicker slab of a metal was tested. No shift of a surface species from a free molecule was checked against measurements, and such a one also has the error of the face's vacuum level. The lines are for this coverage, and include the field of the species in the other cells. In three PBEsol tests outside metals, a quarter of the coverage moved a line by 0.14 to 0.37 eV, or 14 to 27% of the species' change to the vacuum level. A line also depends on its structure: bonds 0.02 Å shorter moved one molecule's Hf 4f by 0.22 eV.", "substrate": {"about": "Its own lines are of a hole in a supercell of 128 atoms of the bulk crystal, at the slab's calculated lattice. The scales' crystals have lattices of their own, so even a pure metal's line can differ a little from the one that sets its scale.", "binding_energy_eV": {"Ru 3d5/2": {"r²SCAN": 278.67, "RPBE": 278.71, "PBEsol": 278.68}, "Al 2p3/2": {"r²SCAN": 71.62, "RPBE": 71.71, "PBEsol": 71.67}}, "clean_face's_work_function_eV": {"r²SCAN": 4.75, "RPBE": 4.58, "PBEsol": 4.8}, "work_function_with_the_species_in_r²SCAN_eV": 4.8}, "lines": [{"line": "O 1s", "atom": "O1", "which_is": "O in CHO2, bonded to C, and to Al and Ru of the surface", "atoms_like_it_with_itself": 1, "bond_lengths_ang": {"C": [1.32], "surface Al": [1.9], "surface Ru": [2.31]}, "height_over_the_clean_face's_outermost_heavy_atom_ang": 1.7, "binding_energy_eV": {"r²SCAN": 531.3, "RPBE": 531.3, "PBEsol": 531.46}, "shifts": [{"from": "free HCOOH's O bonded to C", "eV": {"r²SCAN": -2.83, "RPBE": -2.91, "PBEsol": -2.71}, "initial-state_part_in_r²SCAN_eV": 1.31, "final-state_part_in_r²SCAN_eV": -4.14}], "in_r²SCAN": {"bader_charge_without_and_with_the_hole_e": [-1.3, -0.82], "species'_gain_of_bader_electrons_with_the_hole": 0.66, "correction_for_the_hole's_images_already_included_eV": -0.01}}, {"line": "C 1s", "atom": "C2", "which_is": "C in CHO2, bonded to 2 O, and to 2 Ru of the surface", "atoms_like_it_with_itself": 1, "bond_lengths_ang": {"O": [1.32, 1.34], "surface Ru": [2.0, 2.29]}, "height_over_the_clean_face's_outermost_heavy_atom_ang": 1.6, "binding_energy_eV": {"r²SCAN": 286.57, "RPBE": 286.51, "PBEsol": 286.69}, "shifts": [{"from": "free HCOOH's C bonded to H and 2 O", "eV": {"r²SCAN": -4.41, "RPBE": -4.34, "PBEsol": -4.1}, "initial-state_part_in_r²SCAN_eV": 0.43, "final-state_part_in_r²SCAN_eV": -4.84}], "in_r²SCAN": {"bader_charge_without_and_with_the_hole_e": [1.07, 0.17], "species'_gain_of_bader_electrons_with_the_hole": 1.02, "correction_for_the_hole's_images_already_included_eV": 0.0}}, {"line": "O 1s", "atom": "O3", "which_is": "O in CHO2, bonded to H and C", "atoms_like_it_with_itself": 1, "bond_lengths_ang": {"H": [0.97], "C": [1.34]}, "height_over_the_clean_face's_outermost_heavy_atom_ang": 2.8, "binding_energy_eV": {"r²SCAN": 532.78, "RPBE": 532.77, "PBEsol": 532.8}, "shifts": [{"from": "free HCOOH's O bonded to H and C", "eV": {"r²SCAN": -3.23, "RPBE": -3.3, "PBEsol": -3.17}, "initial-state_part_in_r²SCAN_eV": 0.13, "final-state_part_in_r²SCAN_eV": -3.36}], "in_r²SCAN": {"bader_charge_without_and_with_the_hole_e": [-1.21, -0.85], "species'_gain_of_bader_electrons_with_the_hole": 0.69, "correction_for_the_hole's_images_already_included_eV": -0.04}}, {"line": "Ru 3d5/2", "atom": "Ru4", "which_is": "surface Ru bonded to H, 6 Al and 4 Ru, and to C of the species", "atoms_like_it_with_itself": 1, "bond_lengths_ang": {"H": [1.78], "Al": [2.53, 2.61, 2.63, 2.65, 2.71, 2.74], "Ru": [2.89, 2.93, 3.04, 3.07], "species C": [2.0]}, "height_over_the_clean_face's_outermost_heavy_atom_ang": 0.1, "binding_energy_eV": {"r²SCAN": 279.18, "RPBE": 279.18, "PBEsol": 279.13}, "shifts": [{"from": "the substrate's own line", "eV": {"r²SCAN": 0.51, "RPBE": 0.47, "PBEsol": 0.44}, "initial-state_part_in_r²SCAN_eV": 0.45, "final-state_part_in_r²SCAN_eV": 0.06}], "in_r²SCAN": {"bader_charge_without_and_with_the_hole_e": [-1.2, -1.19], "correction_for_the_hole's_images_already_included_eV": 0.0}}, {"line": "Al 2p3/2", "atom": "Al5", "which_is": "surface Al bonded to 6 Ru and 3 Al, and to O of the species", "atoms_like_it_with_itself": 1, "bond_lengths_ang": {"Ru": [2.52, 2.54, 2.58, 2.59, 2.7, 2.74], "Al": [2.91, 2.94, 3.01], "species O": [1.9]}, "height_over_the_clean_face's_outermost_heavy_atom_ang": 0.0, "binding_energy_eV": {"r²SCAN": 72.34, "RPBE": 72.4, "PBEsol": 72.36}, "shifts": [{"from": "the substrate's own line", "eV": {"r²SCAN": 0.72, "RPBE": 0.69, "PBEsol": 0.69}, "initial-state_part_in_r²SCAN_eV": 0.74, "final-state_part_in_r²SCAN_eV": -0.02}], "in_r²SCAN": {"bader_charge_without_and_with_the_hole_e": [1.99, 0.8], "correction_for_the_hole's_images_already_included_eV": 0.0}}, {"line": "Ru 3d5/2", "atom": "Ru6", "which_is": "surface Ru bonded to H, 6 Al and 4 Ru", "atoms_like_it_with_itself": 1, "bond_lengths_ang": {"H": [1.85], "Al": [2.57, 2.57, 2.58, 2.59, 2.59, 2.63], "Ru": [2.93, 3.0, 3.0, 3.03]}, "height_over_the_clean_face's_outermost_heavy_atom_ang": 0.0, "binding_energy_eV": {"r²SCAN": 278.6, "RPBE": 278.63, "PBEsol": 278.61}, "shifts": [{"from": "the substrate's own line", "eV": {"r²SCAN": -0.07, "RPBE": -0.07, "PBEsol": -0.07}, "initial-state_part_in_r²SCAN_eV": 0.06, "final-state_part_in_r²SCAN_eV": -0.13}], "in_r²SCAN": {"bader_charge_without_and_with_the_hole_e": [-1.63, -1.49], "correction_for_the_hole's_images_already_included_eV": 0.0}}, {"line": "Ru 3d5/2", "atom": "Ru7", "which_is": "surface Ru bonded to 6 Al and 4 Ru, and to C and O of the species", "atoms_like_it_with_itself": 1, "bond_lengths_ang": {"Al": [2.52, 2.56, 2.56, 2.66, 2.66, 2.7], "Ru": [2.89, 3.0, 3.03, 3.09], "species C": [2.29], "species O": [2.31]}, "height_over_the_clean_face's_outermost_heavy_atom_ang": 0.1, "binding_energy_eV": {"r²SCAN": 278.74, "RPBE": 278.77, "PBEsol": 278.76}, "shifts": [{"from": "the substrate's own line", "eV": {"r²SCAN": 0.07, "RPBE": 0.06, "PBEsol": 0.07}, "initial-state_part_in_r²SCAN_eV": 0.13, "final-state_part_in_r²SCAN_eV": -0.06}], "in_r²SCAN": {"bader_charge_without_and_with_the_hole_e": [-1.4, -1.29], "correction_for_the_hole's_images_already_included_eV": 0.0}}], "agreement_of_the_functionals": {"shifts_whose_sign_they_agree_on": 5, "shifts_whose_sign_they_disagree_on": 0, "other_shifts_within_0.1_eV_of_zero_in_one_or_more": 2, "their_mean_span": "0.11 eV, or 7% of the shifts' mean size"}, "clean_face's_top_atoms'_binding_energies_in_r²SCAN_eV": ["Ru bonded to 6 Al and 4 Ru, 0.0 Å deep: 278.53", "Al bonded to 6 Ru and 4 Al, 0.0 Å deep: 71.71", "Al bonded to 8 Ru and 6 Al, 2.1 Å deep: 71.68", "Ru bonded to 8 Al and 6 Ru, 2.1 Å deep: 278.81"], "structure": {"about": "In Å, with z along the outward normal. The atoms with lines are numbered, and the rest of the species and the slab's nearest atoms follow.", "cell_ang": [[11.907, 0.0, 0.0], [-5.954, 8.42, 0.0], [0.0, 0.0, 20.0]], "atoms": ["O1 0.00 0.00 0.00", "C2 0.76 -1.08 -0.01", "O3 0.76 -1.69 1.18", "Ru4 2.01 -1.45 -1.53", "Al5 0.54 0.86 -1.60", "Ru6 4.94 -1.39 -1.61", "Ru7 -0.88 -1.44 -1.58", "H 1.33 -2.46 1.12", "H 3.45 -1.00 -0.58", "Ru 2.04 2.89 -1.67", "Al -2.42 -3.43 -1.67", "Al 3.48 -3.51 -1.68", "Ru -1.00 2.88 -1.69", "Al 0.52 -1.41 -3.72", "Al 0.52 -3.58 -1.72", "Al 6.47 -3.46 -1.67", "Ru 2.00 0.70 -3.72", "Al 6.45 0.70 -1.64", "Ru -0.95 0.71 -3.72", "Al 3.53 -1.40 -3.78", "Al 3.47 0.74 -1.66", "Al 6.46 -1.40 -3.75", "Al -2.44 -1.40 -3.74", "Al -2.47 0.69 -1.68", "Al 0.53 2.82 -3.76", "Ru 4.98 0.71 -3.75", "Ru -0.97 -3.50 -3.76", "Ru 7.94 -1.38 -1.67", "Ru 4.99 -3.51 -3.76", "Ru 2.01 -3.50 -3.76"]}, "run_times": ["the ground state of a slab in VASP, in PBEsol and then RPBE and then r²SCAN (69 atoms): 564 s on 16 vCPUs (Intel Xeon).", "a core hole of a slab in VASP, in PBEsol and then RPBE and then r²SCAN, 7 runs (69 atoms): 749 to 1,376 s each on 16 vCPUs (AMD EPYC, Intel Xeon)."]}